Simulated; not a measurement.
{"formula": "MgCu4In", "space_group": "F-43m", "property": "surface energy and work function", "of": {"face": "(1 0 0)", "terminations": ["Mg, with 2 Cu at 0.88 Å beneath it as cut", "2 Cu, with In at 0.87 Å beneath it as cut"]}, "method": {"name": "r²SCAN on a slab", "program": "dft", "known_error": "In our r²SCAN tests, work functions were 0.2 eV too low on average and up to 0.7 (37 faces of 16 crystals), and five elements' mean surface energies within 21% of measurement; compounds' are untested."}, "notes": ["The surface stress is rough: in our test on one face of a metal, it went from 0.8 to 1.9 N/m with the mesh and the thickness.", "The cut breaks 24.6 Mg–Cu (2.90 Å), 16.4 Cu–Cu (2.48 Å), 16.4 Cu–In (2.90 Å) and 8.2 Mg–In (3.03 Å) bonds per nm², for the two new faces together.", "The slab's two sides differ, so its energy and stress are their means, and any pair of numbers is in the order of the terminations.", "The slab is bare and stoichiometric. A learned potential (PET-OMat) chose its cut and starting positions, from which r²SCAN relaxed it, with its middle held. A reconstruction may have been missed, and no other thickness was tried."], "values": {"mean_surface_energy_J_per_m2": 1.39, "work_function_eV": [3.53, 4.38], "mean_tensile_surface_stress_averaged_over_directions_N_per_m": 0.8, "outer_atoms_move_out_from_slab_middle_A": [{"Mg": -0.21}, {"Cu": -0.15}]}, "structure": {"cell": {"a": 6.987}, "sites": [["Mg", "4a", 0, 0, 0], ["Cu", "16e", 0.6253, 0.6253, 0.6253], ["In", "4c", 0.25, 0.25, 0.25]], "relaxed_in": "r²SCAN", "starting_structure": "a calculated one from the Materials Project", "slab": {"atoms": 24, "thickness_A": 14.0, "surface_cell": {"a": 4.94, "b": 4.94, "gamma": 90.0}}}, "ground_state": {"method": "r²SCAN", "program": "dft", "energy_above_hull_meV_per_atom": 0, "magnetic_order": "none"}, "notes_on_the_results": {"notes": ["Another cut of this face gives 1.31 J/m²."]}, "run_times": {"this_property": ["The learned potential PET-OMat, first guess at the structure, which DFT may not use (6 atoms): 13 s on 4 vCPUs (AMD EPYC).", "The learned potential PET-OMat, screening and relaxations of candidate slabs, 3 runs (at most 112 atoms): from 41 s (1 face) to 3.0 min (7 faces) on 16 vCPUs, summing to 4.6 min.", "r²SCAN relaxation in a fixed cell, 6 runs (cell with vacuum, 4 steps): from 27 s (24 atoms, 64 k-points) to 75 s (30 atoms, 48 k-points) on 16 vCPUs (AMD EPYC), summing to 5.1 min.", "r²SCAN single point, 7 runs: from 29 s (24 atoms, 121 k-points, cell with vacuum) to 86 s (30 atoms, 88 k-points, cell with vacuum) on 16 vCPUs (AMD EPYC), summing to 6.1 min.", "r²SCAN single point, 3 runs (6 atoms): from 92 s (2,057 k-points) to 3.1 min (2,376 k-points) on 4 vCPUs (AMD EPYC), summing to 6.2 min.", "Together these used 4.6 vCPU-hours.", "These runs were for 6 cuts of its faces together."]}}